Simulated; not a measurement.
{"formula": "Ca3Sn2O7", "space_group": "Cmc2_1", "property": "surface energy and band edges", "of": {"face": "(1 1 0)", "termination": "O (out of CaO), with Ca (out of CaO) at 0.73 Å and SnO2 at 1.15 Å beneath it as cut"}, "method": {"name": "r²SCAN on a slab, with HSE06 for the band edges that are marked so", "program": "dft", "known_error": "In our tests on ten faces, ionisation energies were on average 0.4 eV off in HSE06 and 0.8 in r²SCAN, and up to 1.1 and 1.7 too low (MgO), and seven faces' affinities 0.3 and 0.4 eV off on average, and up to 0.9 and 1.2; the surface energy is untested."}, "notes": ["The band edges are the crystal's own, and leave out the face's states in the gap.", "The cut isn't flat, but goes round some atoms.", "The cut breaks 13.7 Ca–O (2.26 to 2.60 Å) and 6.8 Sn–O (2.07 Å) bonds per nm², for the two new faces together.", "The slab is bare and stoichiometric. A learned potential (PET-OMat) chose its cut and starting positions, from which r²SCAN relaxed it, with its middle held. A reconstruction may have been missed.", "The values leave out spin–orbit coupling.", "The remaining notes are on the crystal's structure and ground state.", "The gap in r²SCAN is typically 20 to 30% too narrow, by our tests."], "caution": "The crystal's structure or ground state is in some doubt; see the notes after the results.", "structure": {"cell": {"a": 19.661, "b": 5.561, "c": 5.72}, "sites": [["Ca", "4a", 0, 0.2362, 0], ["Ca", "8b", 0.1916, 0.2416, 0.1119], ["Sn", "8b", 0.1003, 0.2512, 0.555], ["O", "4a", 0, 0.3542, 0.5934], ["O", "8b", 0.0783, 0.0521, 0.255], ["O", "8b", 0.1212, 0.4483, 0.8524], ["O", "8b", 0.2003, 0.16, 0.5185]], "relaxed_in": "r²SCAN", "starting_structure": "a calculated one from the Materials Project", "slab": {"atoms": 72, "thickness_A": 16.1, "surface_cell": {"a": 5.72, "b": 10.22, "gamma": 90.0}}}, "values": {"surface_energy_J_per_m2": 1.3, "ionisation_energy_eV": 6.37, "electron_affinity_eV": 2.87, "ionisation_energy_hse06_eV": 7.09, "electron_affinity_hse06_eV": 2.64, "gap_at_face_eV": 2.74, "filled_surface_states_above_valence_top_eV": 0.32, "empty_surface_states_below_conduction_bottom_eV": 0.44, "tensile_surface_stress_averaged_over_directions_N_per_m": 1.0, "outer_atoms_move_out_from_slab_middle_A": {"O": -0.3}}, "ground_state": {"method": "r²SCAN", "program": "dft", "energy_above_hull_meV_per_atom": 25, "magnetic_order": "none"}, "notes_on_the_results": {"notes": ["The remaining notes are on the crystal's structure and ground state.", "Learned potentials relaxed some other structures of this formula and put them higher, and DFT didn't calculate them, so one may still be lower."]}, "run_times": {"this_property": ["The learned potential PET-OMat, first guess at the structure, which DFT may not use (24 atoms): 18 s on 4 vCPUs (AMD EPYC).", "The learned potential PET-OMat, screening and relaxations of candidate slabs, 5 runs: from 1.9 min (at most 200 atoms, 1 face) to 7.0 min (at most 128 atoms, 12 faces) on 16 vCPUs, summing to 18 min.", "r²SCAN relaxation in a fixed cell, 2 runs (48 atoms, cell with vacuum): 33 s (9 k-points, 4 steps) and 55 s (6 k-points, 6 steps) on 4 vCPUs.", "r²SCAN single point, 6 runs: from 18 s (24 atoms, 48 k-points) to 1.9 min (48 atoms, 8 k-points, cell with vacuum) on 4 vCPUs, summing to 5.8 min.", "r²SCAN relaxation in a fixed cell, 4 runs (cell with vacuum): from 20 s (72 atoms, 9 k-points, 2 steps) to 61 s (144 atoms, 3 k-points, 5 steps) on 16 vCPUs (AMD EPYC), summing to 2.5 min.", "r²SCAN single point, 9 runs: from 13 s (48 atoms, 6 k-points, cell with vacuum) to 3.6 min (72 atoms, 60 k-points, cell with vacuum) on 16 vCPUs (AMD EPYC), summing to 9.6 min.", "r²SCAN single point (48 atoms, 9 k-points, cell with vacuum): 37 s on 4 vCPUs (AMD EPYC).", "r²SCAN single point with band energies, 3 runs (cell with vacuum): from 83 s (72 atoms, 16 k-points, bands at 28 k-points) to 5.3 min (144 atoms, 8 k-points, bands at 13 k-points) on 16 vCPUs (AMD EPYC), summing to 8.1 min.", "r²SCAN single point with band energies (24 atoms, 36 k-points, bands at 1 k-point): 20 s on 4 vCPUs (AMD EPYC).", "HSE06 single point with band energies (24 atoms, 36 k-points, bands at 3 k-points): 45 s on 16 vCPUs (AMD EPYC).", "HSE06 single point, 3 runs (cell with vacuum): from 65 s (48 atoms, 9 k-points) to 3.6 min (96 atoms, 3 k-points) on 16 vCPUs (AMD EPYC), summing to 6.2 min.", "Together these used 13 vCPU-hours.", "These runs were for 4 cuts of its faces together."]}}